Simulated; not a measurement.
{"formula": "BaBi2O4", "space_group": "C2/m", "property": "effective masses", "method": {"name": "r²SCAN+rVV10 without spin–orbit coupling or phonons, as the bare bands' conductivity masses, averaged over each edge's carriers at 300 K", "program": "The DFT code and BoltzTraP2 26.3.1", "known_error": "Without spin–orbit coupling, masses in compounds of Tl, Pb, Bi, Po or At can be far off, and in our tests on two lead chalcogenides were about four times the measured ones or more."}, "notes": ["The layers lie in the bc plane.", "A carrier's mass is the harmonic mean over directions.", "The distance to the next band is the least at one k-point, among the states within 0.1 eV of the edge.", "Spin–orbit coupling on its heavy atoms can change the masses markedly.", "Coordinates of k are in the reciprocal axes of the conventional cell.", "The remaining notes are on the crystal's structure and ground state.", "Without spin–orbit coupling, a wide gap in r²SCAN+rVV10 of an oxide of Bi is typically within about 10% of the measured edge of absorption.", "With spin–orbit coupling a gap in r²SCAN+rVV10 is usually too narrow, so it needn't be nearer the real one than the gap without."], "caution": "The crystal's structure or ground state is in some doubt; see the notes after the results.", "values": {"electron_mass_mₑ": 0.5, "electron_masses_by_direction_mₑ": {"along b": 0.26, "along c": 0.56, "normal to the bc plane": 2.5}, "electron_mass_within_layers_mₑ": 0.36, "electron_density_of_states_mass_mₑ": 1.0, "effective_density_of_conduction_states_at_300_K_per_cm3": 2.6e+19, "conduction_bottom_at": "near k = (0, 0.32, 0.49)", "distance_to_the_next_conduction_band_eV": 0.36, "hole_mass_mₑ": 2.2, "hole_masses_by_direction_mₑ": {"along b": 1.2, "at 9° from a": 3.2, "at 9° from the normal to the ab plane": 5.0}, "hole_mass_within_layers_mₑ": 1.9, "hole_density_of_states_mass_mₑ": 4.0, "effective_density_of_valence_states_at_300_K_per_cm3": 2e+20, "valence_top_at": "near k = (0.02, 0.37, 0.49)", "distance_to_the_next_valence_band_eV": 0.16}, "structure": {"cell": {"a": 19.615, "b": 4.425, "c": 6.076, "beta": 91.65}, "sites": [["Ba", "4i", 0.232, 0, 0.2672], ["Bi", "4i", 0.0993, 0, 0.8142], ["Bi", "4i", 0.4296, 0, 0.736], ["O", "4i", 0.0843, 0, 0.165], ["O", "4i", 0.2022, 0, 0.8403], ["O", "4i", 0.3367, 0, 0.5785], ["O", "4i", 0.4033, 0, 0.0739]], "relaxed_in": "r²SCAN+rVV10", "starting_structure": "a calculated one, made by putting other elements into a structure from the Materials Project or the Crystallography Open Database and relaxing it with the learned potential PET-OMat"}, "ground_state": {"method": "r²SCAN+rVV10", "program": "dft", "energy_above_hull_meV_per_atom": 0, "magnetic_order": "none"}, "notes_on_the_results": {"notes": ["The remaining notes are on the crystal's structure and ground state.", "The crystal's relaxation moved far from the starting structure."]}, "run_times": {"this_property": ["r²SCAN+rVV10 single point with band energies, 5 runs (14 atoms, 36 k-points): from 13 s (bands at 69 k-points) to 28 s (bands at 264 k-points) on 16 vCPUs, summing to 96 s.", "r²SCAN+rVV10 single point with band energies (14 atoms, 36 k-points, bands at 2 k-points): 15 s on 4 vCPUs (AMD EPYC).", "BoltzTraP2, band interpolation and Boltzmann transport (14 atoms, 6 bands, 579 irreducible k-points): 7 s on 4 vCPUs (AMD EPYC).", "Together these used 27 vCPU-minutes."]}}